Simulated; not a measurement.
{"formula": "Cu5Cr2O10", "space_group": "P-1", "property": "magnetic ground state among collinear orders", "method": {"name": "r²SCAN+U (U = 3 eV on Cu and 1 eV on Cr)", "program": "dft", "known_error": "On oxides and halides with a U in our tests, it told rightly whether a magnet has a net moment or is an antiferromagnet in 158 of 184, missed measured ordered moments by 0.3 μB on average, and gave an order to 10 of 11 that really have none. Its competing phases and elements may have used one too. Put on one zero, their energies agreed within 0.13 meV per atom in nine of ten, but about one magnetic run in fifty ended in another state."}, "notes": ["The moments are spins alone, and a site's is that within a sphere whose radius is about 0.4 of its atom's shortest bond.", "A label such as Cu1 counts that element's sites, in the structure's order.", "In our tests on ten oxides and oxychlorides of divalent Cu, the gap in r²SCAN with a U missed measured ones by 0.4 eV on average, and was from 1.0 too narrow to 0.4 too wide."], "caution": "Some of these results are doubtful; see the notes after them.", "structure": {"cell": {"a": 5.253, "b": 5.305, "c": 7.805, "alpha": 89.86, "beta": 98.72, "gamma": 110.26}, "sites": [["Cu", "1a", 0, 0, 0], ["Cu", "2i", 0.2283, 0.1309, 0.6467], ["Cu", "2i", 0.4431, 0.7373, 0.9218], ["Cr", "2i", 0.1373, 0.4545, 0.287], ["O", "2i", 0.1265, 0.1748, 0.4029], ["O", "2i", 0.1721, 0.5072, 0.7382], ["O", "2i", 0.2269, 0.3837, 0.0904], ["O", "2i", 0.3004, 0.0325, 0.8856], ["O", "2i", 0.3815, 0.7315, 0.3665]], "relaxed_in": "r²SCAN+U (U = 3 eV on Cu and 1 eV on Cr)", "starting_structure": "a calculated one from the Open Quantum Materials Database"}, "values": {"magnetic_order": "antiferromagnetic", "kind_of_order_is_decided_in_this_method": true, "net_moment_μB_per_formula_unit": 0.0, "site_moments_μB": {"Cu1": [0.61, -0.61], "Cu2": [0.65, -0.65], "Cu3": [0.61, -0.61], "Cr": [0.67, -0.67], "O2": [0.1, -0.1], "O3": [0.1, -0.1], "O4": [0.16, -0.16], "O5": [0.08, -0.08]}, "list_of_orders": [{"order": "the ground state's order (spins opposed in none of the Cu1–Cu3 pairs at 2.74 Å, none of the Cu3–Cu3 pairs at 2.87 Å, all of the Cu2–Cu2 pairs at 2.99 Å, all of the Cr–Cu3 pairs at 3.06 Å, all of the Cr–Cu2 pairs at 3.26 Å and all at 3.35 Å)", "energy_meV_per_magnetic_atom": -85}, {"order": "Cr opposed to Cu (spins opposed in none of the Cu1–Cu3 pairs at 2.74 Å, none of the Cu3–Cu3 pairs at 2.87 Å, none of the Cu2–Cu2 pairs at 2.99 Å, all of the Cr–Cu3 pairs at 3.06 Å, all of the Cr–Cu2 pairs at 3.26 Å and all at 3.35 Å)", "energy_meV_per_magnetic_atom": -75}, {"order": "spins opposed in all of the Cu1–Cu3 pairs at 2.74 Å, none of the Cu3–Cu3 pairs at 2.87 Å, none of the Cu2–Cu2 pairs at 2.99 Å, all of the Cr–Cu3 pairs at 3.06 Å, all of the Cr–Cu2 pairs at 3.26 Å and all at 3.35 Å", "energy_meV_per_magnetic_atom": -70}, {"order": "parallel spins", "energy_meV_per_magnetic_atom": 0}]}, "ground_state": {"method": "r²SCAN+U", "program": "dft", "energy_above_hull_meV_per_atom": 71}, "notes_on_the_results": {"notes": ["By their coarse meshes of k-points, the list's energies can be several meV off.", "Spins are parallel out to 2.87 Å, and opposed in all of the Cu2–Cu2 pairs at 2.99 Å and in all of the Cu3–Cu3 pairs at 3.00 Å.", "This is the lowest state found from 70 collinear starts. The list's distances and energies, per Cu or Cr atom, are from rougher runs with fewer k-points, on one structure close to the final one. With the two compared states relaxed and with the full k-points, this state lies 74 meV per Cu or Cr atom below parallel spins. The list leaves out further states, from −68 up. In the list, the state at 0 is a metal.", "The electrons with a U may settle in several states, and this is the lowest that a search found in this cell."]}}